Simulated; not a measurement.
{"formula": "BaLa2O2", "space_group": "I4/mmm", "property": "plasma frequency and Fermi velocity", "method": {"name": "r²SCAN+rVV10", "program": "The DFT code and BoltzTraP2 26.3.1", "known_error": "In our tests on 28 metals, its plasma frequencies missed the measured ones by 13% in the median and were mostly too high, most of all in the magnets Fe and FeSn, at 1.7 and 2.6 times the measured."}, "notes": ["BoltzTraP2 interpolated the bands from 432 irreducible k-points. The sums over the Fermi surface are at 300 K, without spin–orbit coupling. The plasma frequency is Drude's, unscreened. All electrons are taken to have one mean free path λ, which isn't calculated. Correlations that make electrons heavier are left out.", "These are the figures of the magnetic order that is given, and can change much with that order.", "The remaining notes are on the crystal's structure and ground state.", "Without a U, r²SCAN+rVV10 can turn an insulating oxide or halide with moments into a metal.", "r²SCAN+rVV10 can give a metal moments that are too large, or that the real one lacks, and can choose the wrong order."], "values": {"plasma_frequency_eV": 1.92, "rms_fermi_velocity_1e5_m_per_s": 3.07, "resistivity_times_mean_free_path_1e-16_ohm_m2": 44.1, "lowest_plasma_frequency_eV": 0.53, "highest_plasma_frequency_eV": 2.32, "resistivity_times_mean_free_path_along_best_axis_1e-16_ohm_m2": 30.7, "resistivity_times_mean_free_path_along_worst_axis_1e-16_ohm_m2": 349}, "structure": {"cell": {"a": 4.203, "c": 18.884}, "sites": [["Ba", "2a", 0, 0, 0], ["La", "4e", 0, 0, 0.3098], ["O", "4d", 0, 0.5, 0.25]], "relaxed_in": "r²SCAN+rVV10", "starting_structure": "a calculated one from the Alexandria database"}, "ground_state": {"method": "r²SCAN+rVV10", "program": "dft", "energy_above_hull_meV_per_atom": 66, "magnetic_order": "antiferromagnetic"}, "notes_on_the_results": {"notes": ["The plasma frequency is 2.32 eV in the ab plane and 0.53 along c, with a root mean square of 1.92.", "The resistivity times λ is 30.7 × 10⁻¹⁶ Ω m² in the ab plane and 349 along c, with a harmonic mean of 44.1."]}, "run_times": {"this_property": ["r²SCAN+rVV10 single point with band energies, 7 runs (10 atoms, 288 k-points, spin-polarised): from 20 s (bands at 40 k-points) to 58 s (bands at 320 k-points) on 16 vCPUs (AMD EPYC), summing to 5.2 min.", "BoltzTraP2, band interpolation and Boltzmann transport, 4 runs (10 atoms, 16 bands): from 4 s (40 irreducible k-points) to 8 s (432 irreducible k-points) on 4 vCPUs (AMD EPYC), summing to 21 s.", "Together these used 85 vCPU-minutes."]}}